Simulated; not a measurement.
{"step": "C2H4* → CH2CH* + H*", "face": "ScSi(010)", "about": "Part of a network of reactions for the thermal atomic layer deposition of ScSi on itself. The slab was cut from the crystal at rev-vdW-DF2's lattice (a = 3.975, b = 9.870, c = 3.658 Å), and is 7.6 Å thick, with its lowest 50% of atoms held and Sc and Si outermost. In rev-vdW-DF2 it had the lowest surface energy of 26 endings of 9 low-index faces that aren't polar, each in its smallest cell, at chemical potentials midway between those of the film's equilibria with its two neighbouring solids. In rev-vdW-DF2's tests of this slab with Cl, CO and an adatom, a finer k-mesh than the energies' moved an energy of adsorption by up to 0.01 eV (0.6%), a wider cell (where the site was the same) by 0.007 eV (0.3%), and more held layers by 0.02 eV (1.1%), where the percentages are of those energies' mean size. Its low work function can bring the program's warning of density in the vacuum, but 7.5 Å more vacuum moved the energies of HN(CH₃)₂, CH₃ and Br by at most 0.001 eV (0.1% of their binding).", "method": "Plane-wave PAW DFT in our DFT code. rev-vdW-DF2 made the structures and vibrations, from starts that learned potentials proposed, and r²SCAN+rVV10, optB88-vdW and RPBE are single points on those structures. optB88-vdW is close kin to rev-vdW-DF2, so their agreement shows little, and RPBE has no dispersion, so it binds large fragments too weakly. A star marks what is adsorbed. Each fragment is alone in its cell on a clean face, where a film that grows is crowded and rough. Energies are electronic, with no zero-point energy unless they say so. The slab is Sc32Si32, with its lowest 32 atoms held, in a cell of 1.16 nm² by 25 Å, with a dipole correction. Its k-mesh is 2×2 shifted for structures and 3×3 for energies, which are extrapolated from a Gaussian smearing of 0.2 eV. Each energy had a search for lower electronic states. rev-vdW-DF2's also tested for a magnet, and the other methods have spin only where it found one. Wavenumbers are with the slab held still, so by the reduced mass the stretch of a bond to one of its atoms is too low, by up to about half where that atom is much the lighter. Reactants and products are each at their lowest found, and apart, from runs that aren't among those timed here. Free molecules and solids were relaxed in rev-vdW-DF2 too, in cells and meshes of their own, and each method has one cutoff for them and the slab. Atoms count as bonded within 1.22 times the sum of their covalent radii plus 0.1 Å, and hollows of different stacking aren't told apart.", "search": "The learned potential PET-MAD began 18 scans and 40 guesses with the bonds half made, and refined the lowest, which it also tried at 24 other places. Another learned potential climbed from 32 copies of the lowest tops. DFT tried 2 of the lowest paths, and a lower one may exist. Moves between sites and conformers are taken to be faster than the step. One calculator jumped between all these structures, which is the likely cause of any warning on its trajectory's energy.", "known_errors": ["Against 15 barriers of small molecules on Ru, Rh, Ir and NiAl, derived from measurements (three are those of functionals that match molecular beams, one of them RPBE), the mean absolute error was 0.41 eV (46% of the mean size) in rev-vdW-DF2, 0.50 (55%) in r²SCAN+rVV10, 0.35 (39%) in optB88-vdW and 0.16 (18%) in RPBE. On average rev-vdW-DF2 put the 7 from the gas 0.56 eV (77%) too low, the 5 splittings on the surface 0.29 eV (31%) too low and the 3 recombinations 0.28 eV (22%) too high. In rev-vdW-DF2, 29 differences between them of over 0.2 eV (0.87 on average) were 58% off, and 86% had the right sign. So rev-vdW-DF2 missed our pass mark (0.2 eV and 25%, with differences under 50% off and 85% right in sign). RPBE met it. Trends between faces are barely tested. No measured case had a halogen, a precursor or a large ligand, or was on Mo or a silicide.", "A random 162 steps were searched again on PET-MAD alone, about three times as hard and from another seed. In rev-vdW-DF2 its top was over 0.1 eV lower (about 14% of a typical barrier) in 24, and that much higher in 11. Only 10 of the lower ones were converged saddles that lead to the products, and those were at most 0.5 eV lower.", "As a test of the program alone, VASP made r²SCAN+rVV10 single points on the same structures for 1099 steps of smaller fragments without spin. Its barriers differed from our DFT code's by a mean 0.004 eV (0.6% of their mean size), and by at most 0.03."], "outcome": "The top is a saddle that was converged on DFT's forces, with a negative curvature along its mode. DFT relaxations from its two sides gave the structures before and after it. Those could stop at 0.05 eV/Å, so either may be a shelf and no true minimum.", "top_above_the_reactants_eV": {"rev-vdW-DF2": 0.9, "r²SCAN+rVV10": 0.98, "optB88-vdW": 0.9, "RPBE": 0.97, "range": "0.08 eV, 9% of their mean size (0.08 eV without RPBE)"}, "top_above_the_free_molecule_eV": {"rev-vdW-DF2": -0.02, "r²SCAN+rVV10": -0.04, "optB88-vdW": -0.07, "RPBE": 0.62, "range": "0.69 eV, 368% of their mean size (0.05 eV without RPBE)", "signs": "differ, but only by RPBE's"}, "reaction_energy_eV": {"rev-vdW-DF2": 0.11, "r²SCAN+rVV10": 0.12, "optB88-vdW": 0.06, "RPBE": 0.1, "range": "0.06 eV, of values near zero (0.06 eV without RPBE)", "signs": "agree"}, "rates": {"about": "By transition-state theory, at kT/h over the highest in free energy of the top and the two sides, with no tunnelling, diffusion or count of equivalent paths. Where two fragments meet, a constant is per site, and is to be multiplied by both coverages. The adsorbate's atoms vibrate harmonically on a rigid slab, with imaginary modes and those under 50 cm⁻¹ raised to that, which understates the entropy of what is loosely bound.", "°C": [200, 300, 400], "forward": {"rev-vdW-DF2_zero_point_change_to_the_top_eV": -0.15, "rev-vdW-DF2_prefactor_over_the_top_at_300_°C_per_s": "6.4e+12", "log10_rate_constant_per_s": {"rev-vdW-DF2": [4.8, 6.3, 7.3], "r²SCAN+rVV10": [4.0, 5.5, 6.7], "optB88-vdW": [4.8, 6.3, 7.3], "RPBE": [4.0, 5.6, 6.7], "range": [0.8, 0.8, 0.6], "range_without_RPBE": [0.8, 0.8, 0.6]}}, "backward": {"rev-vdW-DF2_zero_point_change_to_the_top_eV": -0.04, "rev-vdW-DF2_prefactor_over_the_top_at_300_°C_per_s": "5.5e+12", "log10_rate_constant_per_s": {"rev-vdW-DF2": [4.8, 6.2, 7.2], "r²SCAN+rVV10": [3.9, 5.5, 6.6], "optB88-vdW": [4.2, 5.7, 6.8], "RPBE": [3.8, 5.4, 6.5], "range": [1.0, 0.8, 0.7], "range_without_RPBE": [0.9, 0.7, 0.6]}}, "from_the_gas": {"about": "Of an ideal gas that is trapped at every collision, and then either leaves or takes this step, on 15 sites a nm².", "collisions_per_site_and_s_at_10_Pa": [15000.0, 14000.0, 13000.0], "log10_chance_per_collision": {"rev-vdW-DF2": [-1.6, -1.8, -1.9], "r²SCAN+rVV10": [-1.4, -1.6, -1.8], "optB88-vdW": [-1.1, -1.4, -1.6], "RPBE": [-8.4, -7.5, -6.7], "range": [7.3, 6.1, 5.1], "range_without_RPBE": [0.5, 0.4, 0.3]}}}, "in_rev-vdW-DF2": {"apart": {"C2H4*": "C to 1 Sc; C to 2 Sc", "CH2CH*": "C to 2 Sc; C to 1 Sc", "H*": "H to 2 Sc"}, "along_the_path": {"before": {"eV_against_the_top_on_the_structures_mesh": -0.9, "parting_C1–H2_Å": 1.12, "bonded": "C to 2 Sc; C to 1 Sc"}, "top": {"eV_against_the_top_on_the_structures_mesh": 0.0, "parting_C1–H2_Å": 1.87, "bonded": "C to 2 Sc; H to 1 Sc (×2); C to 1 Sc"}, "after": {"eV_against_the_top_on_the_structures_mesh": -0.35, "parting_C1–H2_Å": 2.94, "bonded": "C to 2 Sc; H to 2 Sc; C to 1 Sc"}}, "at_the_top": {"bonds_to_the_slab_Å": {"C1–Sc(s)": [2.24, 2.44], "H2–Sc(s)": [1.95], "C4–Sc(s)": [2.41], "H6–Sc(s)": [2.25]}, "own_bonds_Å": {"C1–H3": 1.12, "C1–C4": 1.37, "C4–H5": 1.09, "C4–H6": 1.12}, "bader_charge_e": -1.19, "bader_charges_e": {"C1": -0.45, "H2": -0.42, "H3": -0.02, "C4": -0.27, "H5": 0.01, "H6": -0.06}, "work_function_eV": {"clean": 2.93, "with_it": 3.29}, "d_band_centre_of_the_bonded_atoms_when_clean_eV": 1.38, "largest_move_of_a_slab_atom_Å": 0.31, "wavenumbers_cm-1": "718i 98 205 255 299 369 487 560 768 885 923 1165 1186 1307 1475 2785 2825 3044", "structure_Å": "C1 0.00 0.00 1.88; H2 0.13 -1.85 1.59; H3 -0.95 0.04 2.46; C4 1.04 0.64 2.50; H5 1.04 1.02 3.53; H6 2.07 0.56 2.07; Sc(s) 1.12 1.40 0.22; Sc(s) -1.03 -1.08 0.22"}}, "notes": ["No barrier was sought between the gas and its adsorbed state."], "run_times": ["a search for a fragment's poses with the learned potential PET-MAD (70 atoms): 141 s on 16 vCPUs (AMD EPYC).", "a search for a step's saddles with the learned potential PET-MAD (70 atoms): 823 s on 16 vCPUs (AMD EPYC).", "rev-vdW-DF2 search for a saddle and its ends in our DFT code, with the learned potential PET-MAD choosing the steps (70 atoms): 405 s on 16 vCPUs (AMD EPYC).", "rev-vdW-DF2 relaxation of a slab in our DFT code (64 atoms): 66 s on 16 vCPUs (Intel Xeon).", "rev-vdW-DF2 single point on a slab in our DFT code, with a search for lower electronic states, 3 runs (64 to 70 atoms): 26 to 547 s each on 16 vCPUs (AMD EPYC, Intel Xeon).", "r²SCAN+rVV10 single point on a slab in our DFT code, with a search for lower electronic states, 2 runs (64 to 70 atoms): 99 to 336 s each on 16 vCPUs (AMD EPYC, Intel Xeon).", "optB88-vdW single point on a slab in our DFT code, with a search for lower electronic states, 2 runs (64 to 70 atoms): 34 to 56 s each on 16 vCPUs (AMD EPYC, Intel Xeon).", "RPBE single point on a slab in our DFT code, with a search for lower electronic states, 2 runs (64 to 70 atoms): 29 to 48 s each on 16 vCPUs (AMD EPYC, Intel Xeon).", "searches for saddles and their ends with a learned potential, and not DFT (70 atoms): 20 s on one shared H100.", "rev-vdW-DF2 force constants of an adsorbate by finite differences in our DFT code (70 atoms): 443 s on 16 vCPUs (AMD EPYC)."]}